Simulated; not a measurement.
{"formula": "CdZnTe2", "space_group": "R3m", "property": "point defect", "of": {"defect": "Zn vacancy"}, "method": {"name": "r²SCAN+rVV10 supercell at one k-point, searched from several starting structures in PBEsol, corrected for its size, and set against HSE06's band edges", "program": "VASP 6.6.1, with our DFT code for the band edges and the permittivity, and pydefect 0.10.1 for the correction", "known_error": "This sort of defect wasn't checked systematically, but donors' levels deeper than 0.1 eV were 0.4 eV from measured ones on average, and anion vacancies' 0.6 eV; formation energies were 0.5 eV off for Schottky and Frenkel pairs, nearly all in halides, and a like calculation of neutral oxygen vacancies was 0.8 eV off."}, "notes": ["Charges from +4 to −2 were calculated, in a supercell of 48 atoms whose images lie 11.8 Å apart. There, at one mean-value k-point, away from Γ, VASP relaxed 24 defect structures with PBEsol, and then, with r²SCAN+rVV10, the best at each charge that the defect held. A relaxation stops, often at its first step in the second functional, once it is predicted to gain under 4 meV more in the first or 8 meV in the second, and that gain is counted. One that runs out of steps may have up to 50 meV left. The size correction (after Kumagai and Oba) uses a static permittivity of 10.5 to 10.7 by axis.", "At a charge of 0 or above, the vacancy's holes can bond the anions around it in many ways. So further starting structures brought those anions together, or moved one towards the empty site. The most promising new structures, if any, were also relaxed in r²SCAN+rVV10, and count where it finds them clearly lower. A still lower one isn't ruled out.", "Only the nearest neighbours are listed, so longer bonds may be left out.", "The remaining notes are on the crystal's structure and ground state.", "The gap in r²SCAN+rVV10 is typically 20 to 30% too narrow, by our tests.", "With spin–orbit coupling a gap in r²SCAN+rVV10 is usually too narrow, so it needn't be nearer the real one than the gap without."], "caution": "Some of these results are doubtful; see the notes after them.", "structure": {"cell": {"a": 4.446, "c": 21.933}, "sites": [["Cd", "3a", 0, 0, 0], ["Zn", "3a", 0, 0, 0.4977], ["Te", "3a", 0, 0, 0.128], ["Te", "3a", 0, 0, 0.6176]], "relaxed_in": "r²SCAN+rVV10", "starting_structure": "a calculated one from the Alexandria database"}, "values": {"host_band_gap_eV": 1.69, "stable_charges": [-1, -2], "further_charges_may_be_stable": true, "transition_levels": [{"charges": "-1/-2", "above_valence_band_eV": null, "below_conduction_band_eV": null}], "formation_energy_with_fermi_level_at_valence_band_top_eV": {"0": 1.94, "-1": null, "-2": 2.31}, "formation_energy_with_fermi_level_in_mid_gap_eV": 0.62, "growth_for_these_energies": {"favours_the_defect": "most", "chemical_potentials_from_elements_at_0_K_eV": {"Zn": -1.07}, "in_equilibrium_with": ["the phases into which the crystal would decompose, in its place", "elemental Te", "solid ZnTe from the Materials Project"]}, "opposite_growth": {"chemical_potentials_from_elements_at_0_K_eV": {"Zn": -0.04}, "in_equilibrium_with": ["the phases into which the crystal would decompose, in its place", "elemental Cd", "solid CdTe from the Materials Project", "solid ZnTe from the Materials Project"], "adds_to_formation_energy_eV": 1.03}}, "ground_state": {"method": "r²SCAN+rVV10", "program": "our DFT code", "energy_above_hull_meV_per_atom": 21, "magnetic_order": "none"}, "notes_on_the_results": {"notes": ["Aligned by the mean electrostatic potential, HSE06's valence-band top lies 0.23 eV below r²SCAN+rVV10's, and its conduction-band bottom 0.22 eV above r²SCAN+rVV10's, whose gap is 1.23 eV with the supercell's settings. These values leave out spin–orbit coupling, which narrows the ground state's gap by 0.27 eV. Unless it is said below, a deep level stays put while those edges move, so its depth changes by that edge's shift.", "The level (−1/−2) isn't settled: at a charge of −1, no state was found that holds its hole, but with a calculated band mass of 0.53 free-electron masses that would be bound too tightly for a hydrogen-like model. Whatever that state's energy, the charges 0 and −2 cross 0.18 eV above the valence-band top and 1.50 eV below the conduction-band bottom. It isn't known whether the defect can turn positive.", "At a charge of −2, its 4 nearest Te (at first 2.63 to 2.69 Å away) move about 0.15 Å inwards. At a charge of 0, its 4 nearest Te (at first 2.63 to 2.69 Å away) move by 0.1 to 0.6 Å inwards, and two Te have formed a bond of 2.83 Å.", "At a charge of +2 it or the atoms near it can rearrange, but the best such structure that was found misses being stable by 0.05 eV where it comes nearest: one Te atom nearby moves 3.2 Å, into the empty site, and then has 3 Te at 2.95 to 3.02 Å.", "These energies put the crystal 21 meV per atom above its competing phases of other formulas, which is within the functional's error, so it is taken as level with them, which narrows the chemical potentials' range or fixes them.", "These further numbers aren't settled. With a calculated band mass of 0.53 free-electron masses, a hydrogen-like model would bind the hole at a charge of −1 by roughly 0.26 eV, though it doesn't hold for so tight an orbit.", "Whether a charge more positive than −1 is stable isn't known, since that turns on an energy that this method can't give.", "These numbers aren't settled, and are only for information. With the Fermi level at the valence-band top, the formation energy came out at 3.17 eV at a charge of +4, 2.36 eV at +3, 1.99 eV at +2, 2.74 eV at +1 and 2.06 eV or less at −1. A bound isn't a run's energy, but that of the next charge with a weakly bound carrier added.", "With the Fermi level less than 0.53 eV below the conduction-band bottom its energy is below zero, so it would form until it had pushed the Fermi level back.", "The remaining notes are on the crystal's structure and ground state.", "Another structure of this formula, one from the Materials Project in space group I-42d, lies 18 meV per atom below the crystal."]}, "run_times": {"this_property": ["Our DFT code, r²SCAN single point, 2 runs (4 atoms): 6 s (108 k-points) and 7 s (338 k-points) on 4 vCPUs (AMD EPYC).", "Our DFT code, r²SCAN single point with band energies, 3 runs (4 atoms): from 4 s (108 k-points, bands at 3 k-points) to 15 s (196 k-points, bands at 4 k-points) on 4 vCPUs (AMD EPYC), summing to 27 s.", "Our DFT code, HSE06 single point (4 atoms, 108 k-points): 17 s on 16 vCPUs (AMD EPYC).", "Our DFT code, r²SCAN DFPT Γ-point phonons, permittivity and Born charges with their ground state (4 atoms, 196 k-points, 784-point k-mesh for the density and further k-points of its own for the field's response): 33 s on 16 vCPUs (AMD EPYC).", "pydefect, finite-size charge corrections, 21 runs: 3 to 4 s each on 4 vCPUs (AMD EPYC), summing to 64 s.", "Its runs, timed or not, include those on the perfect crystal, and any on an element, but not those behind its hull of competing phases."]}}